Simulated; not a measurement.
{"formula": "LiBa2Cu3O6", "space_group": "Fmmm", "property": "effective masses", "method": {"name": "r²SCAN without spin–orbit coupling or phonons, as the bare bands' conductivity masses, averaged over each edge's carriers at 300 K", "program": "The DFT code and BoltzTraP2 26.3.1", "known_error": "We have no test on magnets or on bands as narrow as its holes', whose masses depend strongly on the functional, and whose real carriers often hop as small polarons."}, "notes": ["A carrier's mass is the harmonic mean over directions.", "The distance to the next band is the least at one k-point, among the states within 0.1 eV of the edge.", "The moments are held in their order, which a real crystal may have lost at 300 K. Another order, even of nearly the same energy, can halve or double a heavy mass.", "Values are capped at 50 mₑ. A heavier mass is only rough, and the interpolation's noise can make it far too light.", "The remaining notes are on the crystal's structure and ground state.", "r²SCAN can choose the wrong magnetic order, or give one to a crystal that really has none."], "caution": "Some of these results are doubtful; see the notes after them.", "values": {"electron_mass_mₑ": 1.6, "electron_masses_by_direction_mₑ": {"along c": 0.81, "along b": 1.6, "along a": 33}, "electron_density_of_states_mass_mₑ": 2.8, "effective_density_of_conduction_states_at_300_K_per_cm3": 1.2e+20, "distance_to_the_next_conduction_band_of_its_spin_eV": 0.05, "hole_mass_mₑ": "over 50", "hole_masses_by_direction_mₑ": {"along a": 27, "along b": "over 50", "along c": "over 50"}, "hole_density_of_states_mass_mₑ": 25, "effective_density_of_valence_states_at_300_K_per_cm3": 3.1e+21, "distance_to_the_next_valence_band_of_its_spin_eV": 0.0}, "structure": {"cell": {"a": 8.256, "b": 11.451, "c": 13.998}, "sites": [["Li", "8i", 0, 0, 0.1662], ["Ba", "8f", 0.25, 0.25, 0.25], ["Ba", "8h", 0, 0.2696, 0], ["Cu", "8g", 0.1802, 0, 0], ["Cu", "16n", 0.1565, 0, 0.347], ["O", "16m", 0, 0.114, 0.3074], ["O", "32p", 0.1902, 0.1091, 0.0954]], "relaxed_in": "r²SCAN", "starting_structure": "a measured one from the Crystallography Open Database"}, "ground_state": {"method": "r²SCAN", "program": "dft", "energy_above_hull_meV_per_atom": 0, "magnetic_order": "antiferromagnetic"}, "notes_on_the_results": {"notes": ["Holes: 27.2 mₑ along a, 55 along b and 280 along c, with a harmonic mean of 51. Their density-of-states mass, with all bands and valleys, is 24.9 mₑ. At the edge's own wavevector, the next band of its spin lies 0.05 eV lower. Among the states within 0.1 eV of the edge, that vertical distance falls to zero.", "The gap of these bands, 0.49 eV, is well under HSE06's, 2.04, but HSE06 can overstate the gaps of such compounds, so either may be the nearer.", "The real crystal may be a metal, without these band edges.", "The magnetic cell is twice as large as the crystal's primitive cell. That folds the bands, so the next band can be the same one, brought from another wavevector.", "The remaining notes are on the crystal's structure and ground state.", "Without a U, the gap in r²SCAN of a compound with moments on an open d shell can be several times too narrow."]}, "run_times": {"this_property": ["r²SCAN single point with band energies, 10 runs (48 atoms, 64 k-points, spin-polarised): from 44 s (bands at 1 k-point) to 3.7 min (bands at 160 k-points) on 16 vCPUs (AMD EPYC), summing to 25 min.", "BoltzTraP2, band interpolation and Boltzmann transport (48 atoms, 16 bands, 414 irreducible k-points): 11 s on 4 vCPUs (AMD EPYC).", "Together these used 6.6 vCPU-hours."]}}